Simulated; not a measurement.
{"formula": "LaCrO4", "space_group": "P2_1/c", "property": "effective masses", "method": {"name": "r²SCAN+U without spin–orbit coupling or phonons, as the bare bands' conductivity masses, averaged over each edge's carriers at 300 K", "program": "The DFT code and BoltzTraP2 26.3.1"}, "notes": ["A carrier's mass is the harmonic mean over directions.", "The distance to the next band is the least at one k-point, among the states within 0.1 eV of the edge.", "A density-of-states mass is that of one band with both spins which would hold as many carriers.", "The moments are held in their order, which a real crystal may have lost at 300 K. Another order, even of nearly the same energy, can halve or double a heavy mass.", "These masses can depend strongly on the U, and with the same U two codes differed by a quarter in one of our tests. Real carriers in such a crystal may hop as small polarons, which are left out.", "Coordinates of k are in the reciprocal axes of the conventional cell.", "The remaining notes are on the crystal's structure and ground state.", "r²SCAN+U can choose the wrong magnetic order, or give one to a crystal that really has none."], "caution": "Some of these results are doubtful; see the notes after them.", "structure": {"cell": {"a": 6.687, "b": 7.224, "c": 8.348, "beta": 125.25}, "sites": [["La", "4e", 0.1793, 0.1566, 0.2819], ["Cr", "4e", 0.3101, 0.6659, 0.1962], ["O", "4e", 0.1005, 0.661, 0.6081], ["O", "4e", 0.181, 0.0004, 0.7543], ["O", "4e", 0.342, 0.6146, 0.0143], ["O", "4e", 0.3949, 0.2104, 0.1212]], "relaxed_in": "r²SCAN+U (U = 1 eV on Cr)", "starting_structure": "a calculated one from the Materials Project"}, "values": {"electron_mass_mₑ": 4.9, "electron_masses_by_direction_mₑ": {"at 14° from a": 2.4, "along b": 10, "at 14° from the normal to the ab plane": 11}, "electron_density_of_states_mass_mₑ": 6.2, "effective_density_of_conduction_states_at_300_K_per_cm3": 3.9e+20, "conduction_bottom_at": "near k = (0.07, 0.37, 0.06)", "distance_to_the_next_conduction_band_of_its_spin_eV": 0.0, "distance_to_the_conduction_bottom_of_the_other_spin_eV": 0.9, "hole_mass_mₑ": 9.8, "hole_masses_by_direction_mₑ": {"at 4° from a": 5.6, "along b": 15, "at 4° from the normal to the ab plane": 16}, "hole_density_of_states_mass_mₑ": 10, "effective_density_of_valence_states_at_300_K_per_cm3": 8.4e+20, "valence_top_at": "near k = (0.44, 0.39, −0.3)", "distance_to_the_next_valence_band_of_its_spin_eV": 0.0, "distance_to_the_valence_top_of_the_other_spin_eV": 2.1}, "ground_state": {"method": "r²SCAN+U", "program": "dft", "energy_above_hull_meV_per_atom": 0, "magnetic_order": "ferromagnetic", "kind_of_order_is_decided_in_this_method": false}, "notes_on_the_results": {"notes": ["The gap of these bands, 0.56 eV, is well under HSE06's, 2.30, but HSE06 can overstate the gaps of such compounds, so either may be the nearer.", "The real crystal may be a metal, without these band edges.", "The remaining notes are on the crystal's structure and ground state.", "The magnetic order is undecided, since the lowest states are too close to rank with confidence.", "In our tests on oxides of tetravalent or pentavalent Cr, so narrow a gap in r²SCAN with a U was typically a quarter of HSE06's. So it may be several times too narrow, though the only one that we could set against measurement was too wide."], "on_the_method": {"known_error": "We have no test on magnets or on bands as narrow as its electrons' and holes', whose masses depend strongly on the functional and the U, and whose real carriers often hop as small polarons."}}, "run_times": {"this_property": ["r²SCAN+U single point with band energies, 6 runs (24 atoms, 126 k-points, spin-polarised): from 18 s (bands at 2 k-points) to 95 s (bands at 320 k-points) on 16 vCPUs (AMD EPYC), summing to 6.0 min.", "BoltzTraP2, band interpolation and Boltzmann transport (24 atoms, 8 bands, 540 irreducible k-points): 6 s on 4 vCPUs (AMD EPYC).", "Together these used 97 vCPU-minutes."]}}